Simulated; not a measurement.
{"material": "amorphous Si₄₂C₃₄N₂₄ at 2.856 g/cm³", "family": "covalent amorphous films", "design": {"base": "Si", "second": "N", "second_percent": 24, "third": "C", "third_percent": 34, "fourth": null, "fourth_percent": 0, "packing": 101}, "nominal_atomic_percent": {"C": 34.0, "N": 24.0, "Si": 42.0}, "method": "One cell of this glass, which learned potentials quenched from the melt and DFT then relaxed. One cell's values scatter about the glass's. Springs hindered gas molecules from forming while it was hot, and where there is Si they also hinder any O from bonding to C or H. The density is an input. So fast a quench leaves far more dangling bonds than a real film has, and the composition may really crystallise or unmix. VASP then calculated the cells in r²SCAN+rVV10 at one k-point, without spin. A cell counts as relaxed if no force is over 0.15 eV/Å. A learned potential proposes how the ions follow a strain or a field, and directions in which it slides are pinned. That can leave one cell's modulus a fifth too high. The moduli are Voigt's averages, an upper bound. Neighbours are counted within 0.4 Å of the sum of their covalent radii but not across four-membered rings, and their means are over the atoms other than hydrogen. The mean bond length averages each kind of bond's median, and leaves out bonds to hydrogen. The formation energy is from the elements' crystals and molecules, whose runs had their own cutoff and k-meshes, with no correction. The electrons' responses are plain r²SCAN's. The spectrum is of independent electrons on a finer mesh, with the empty bands raised by HSE06's shift. The index is at 633 nm, from ε∞ in a finite field, with that spectrum's dispersion. A defect's absorption can pull a cell's index below √ε∞.", "check_against_measurements": {"summary": "Against measurements on deposited films, at their measured densities, this method's mean error, and its root-mean-square error in a change, were: Young's modulus 15% high and 31% (9 cases, and 4 with no value); index 31% high and 76% (10 cases, and 7 with no value); dielectric constant κ 4% low and 23% (13 cases, and 1 with no value). Over amorphous materials of all sorts, they were 1% high and 2% for 50 bond lengths, and 1% high and 13% for 53 coordination numbers. The index did no better than predicting no change. No formation energy or thermal conductivity was compared.", "properties": {"Young's modulus": {"bar": "missed, with an error in a change of 31%, against a bar of 22% and 143% for predicting no change", "least_change_taken_as_resolved": "37%"}, "dielectric constant κ": {"bar": "missed, with an error in a change of 23%, against a bar of 15% and 40% for predicting no change", "least_change_taken_as_resolved": "27%"}, "mean bond length": {"bar": "missed, with an error in a change of 2.7% among films, against a bar of 2% and 22% for predicting no change", "least_change_taken_as_resolved": "4%"}, "mean coordination number": {"bar": "missed, with an error in a change of 13% (15% among films), against a bar of 10% and 69% for predicting no change", "least_change_taken_as_resolved": "17%"}}, "failed": {"refractive index": "an error in a change of 76%, against a bar of 3.5% and 18% for predicting no change"}}, "atoms_in_the_cell": {"C": 34, "N": 24, "Si": 42}, "density_g_per_cm3": 2.856, "youngs_modulus_gpa": 271.598, "mean_coordination": 3.58, "mean_bond_length_angstrom": 1.805, "formation_energy_ev_per_atom": -0.221, "pressure_gpa": -3.24, "static_dielectric_constant": 11.707, "refractive_index": 2.313, "bulk_modulus_gpa": 166.357, "shear_modulus_gpa": 110.595, "electronic_dielectric_constant": 6.916, "hse06_gap_between_levels_at_gamma_ev": 0.933, "failures": [], "structure_from_the_learned_potential": {"cubic_cell_side_angstrom": 10.381, "positions_angstrom": {"C": [[2.57, 2.843, 5.095], [7.543, 5.594, 6.578], [1.695, 6.717, 4.326], [5.321, 3.263, 6.555], [1.783, 2.924, 7.953], [7.767, 10.124, 4.96], [4.576, 7.14, 2.976], [5.588, 5.426, 8.631], [3.416, 3.968, 0.191], [7.336, 0.005, 3.744], [2.956, 1.664, 2.341], [9.056, 5.756, 1.303], [5.195, 3.948, 3.515], [1.936, 4.158, 7.268], [0.494, 6.809, 8.482], [1.644, 8.081, 0.531], [9.674, 6.225, 8.429], [2.095, 4.178, 5.806], [4.823, 6.165, 5.659], [1.768, 6.712, 1.147], [2.65, 4.684, 2.89], [5.901, 1.288, 1.97], [7.287, 1.048, 7.704], [8.262, 3.029, 2.532], [5.894, 2.444, 9.433], [1.565, 1.722, 7.244], [8.548, 2.587, 1.35], [6.939, 0.27, 2.524], [2.091, 1.468, 5.857], [6.225, 4.754, 1.018], [9.561, 4.686, 4.964], [1.194, 4.283, 2.792], [8.729, 2.136, 0.131], [6.838, 6.421, 9.22]], "N": [[9.7, 10.38, 8.954], [7.332, 6.368, 3.757], [4.746, 1.199, 4.691], [1.755, 9.301, 1.357], [8.055, 8.605, 7.565], [8.895, 3.379, 8.007], [0.522, 4.248, 10.162], [3.977, 0.185, 10.231], [6.977, 10.066, 10.109], [9.427, 9.987, 1.245], [4.416, 7.027, 0.24], [0.733, 9.588, 3.921], [9.405, 7.58, 5.43], [3.951, 9.034, 5.383], [1.96, 9.587, 8.381], [0.099, 1.891, 3.992], [4.581, 8.399, 8.138], [9.786, 7.851, 2.828], [10.173, 10.195, 6.333], [4.312, 0.621, 7.468], [2.725, 6.818, 6.938], [1.25, 1.433, 0.089], [8.109, 2.676, 5.431], [7.14, 7.892, 1.542]], "Si": [[9.977, 0.799, 0.078], [8.583, 4.045, 6.446], [2.071, 5.84, 8.187], [7.562, 1.227, 5.989], [8.399, 6.156, 5.082], [5.463, 1.909, 7.71], [5.64, 0.894, 0.128], [0.612, 0.55, 4.967], [4.136, 7.726, 6.569], [5.203, 4.101, 9.94], [7.766, 2.399, 8.926], [7.785, 5.316, 0.126], [3.728, 3.555, 2.064], [7.931, 9.993, 8.614], [4.52, 2.934, 4.979], [1.636, 2.581, 3.43], [6.413, 3.328, 2.308], [5.593, 5.896, 3.998], [9.475, 4.518, 9.178], [0.375, 5.252, 1.267], [0.864, 5.019, 4.471], [0.316, 7.912, 4.309], [1.195, 8.292, 9.215], [3.031, 5.893, 10.367], [8.028, 6.86, 7.926], [2.511, 0.502, 0.876], [2.931, 5.855, 5.51], [5.758, 5.002, 6.852], [4.455, 0.785, 3.036], [2.727, 6.49, 2.774], [5.648, 6.838, 1.425], [4.295, 8.83, 3.685], [0.211, 9.266, 2.261], [1.75, 3.069, 9.83], [5.191, 7.142, 9.13], [7.676, 9.525, 1.234], [3.762, 0.386, 5.856], [8.359, 6.949, 2.38], [9.169, 3.034, 4.109], [0.622, 0.232, 7.806], [8.847, 9.053, 6.08], [3.7, 9.882, 8.627]]}}, "structure_relaxed_by_dft": {"cubic_cell_side_angstrom": 10.381, "positions_angstrom": {"C": [[2.532, 2.832, 5.096], [7.545, 5.585, 6.594], [1.693, 6.754, 4.312], [5.305, 3.272, 6.56], [1.841, 2.914, 7.954], [7.712, 10.105, 4.982], [4.591, 7.14, 2.953], [5.597, 5.416, 8.648], [3.401, 3.959, 0.19], [7.171, 10.339, 3.81], [2.932, 1.702, 2.314], [9.059, 5.747, 1.303], [5.203, 3.938, 3.521], [2.051, 4.149, 7.232], [0.525, 6.773, 8.458], [1.593, 8.107, 0.499], [9.692, 6.193, 8.409], [2.112, 4.141, 5.799], [4.848, 6.163, 5.649], [1.755, 6.722, 1.129], [2.715, 4.739, 2.938], [5.834, 1.234, 1.965], [7.35, 1.044, 7.676], [8.239, 2.97, 2.55], [5.912, 2.421, 9.416], [1.583, 1.741, 7.263], [8.549, 2.577, 1.354], [6.862, 0.269, 2.561], [2.064, 1.45, 5.86], [6.218, 4.719, 1.023], [9.583, 4.723, 4.96], [1.228, 4.315, 2.789], [8.721, 2.142, 0.133], [6.823, 6.392, 9.256]], "N": [[9.676, 10.361, 8.979], [7.336, 6.377, 3.768], [4.678, 1.205, 4.672], [1.743, 9.328, 1.368], [8.011, 8.568, 7.617], [8.956, 3.359, 8.013], [0.538, 4.263, 10.18], [3.947, 0.186, 10.2], [6.954, 10.068, 10.131], [9.399, 10.016, 1.3], [4.404, 7.028, 0.23], [0.718, 9.593, 3.966], [9.404, 7.593, 5.465], [3.963, 9.031, 5.363], [1.913, 9.599, 8.312], [0.108, 1.919, 3.938], [4.564, 8.381, 8.119], [9.776, 7.861, 2.856], [9.909, 0.064, 6.329], [4.331, 0.607, 7.452], [2.721, 6.801, 6.882], [1.225, 1.436, 0.067], [8.24, 2.648, 5.463], [7.139, 7.894, 1.543]], "Si": [[9.953, 0.789, 0.107], [8.629, 4.052, 6.462], [2.122, 5.848, 8.172], [8.2, 1.11, 6.095], [8.395, 6.156, 5.098], [5.556, 1.863, 7.653], [5.617, 0.88, 0.107], [0.579, 0.593, 4.935], [4.136, 7.714, 6.549], [5.196, 4.074, 9.931], [7.794, 2.403, 8.921], [7.781, 5.291, 0.146], [3.727, 3.578, 2.051], [7.899, 9.982, 8.644], [4.518, 2.934, 4.99], [1.644, 2.61, 3.394], [6.4, 3.284, 2.308], [5.604, 5.886, 3.98], [9.493, 4.526, 9.199], [0.396, 5.292, 1.278], [0.879, 5.054, 4.445], [0.3, 7.92, 4.332], [1.14, 8.308, 9.198], [3.023, 5.91, 10.366], [8.023, 6.816, 7.958], [2.499, 0.509, 0.863], [2.961, 5.847, 5.43], [5.75, 4.996, 6.866], [4.374, 0.796, 3.032], [2.716, 6.53, 2.742], [5.649, 6.845, 1.398], [4.377, 8.839, 3.673], [0.205, 9.263, 2.271], [1.75, 3.082, 9.849], [5.187, 7.134, 9.123], [7.662, 9.539, 1.263], [3.75, 0.377, 5.852], [8.372, 6.94, 2.374], [9.19, 3.083, 4.084], [0.579, 0.275, 7.844], [8.689, 8.99, 6.086], [3.673, 9.872, 8.6]]}}, "run_times": ["melt and quenches on learned NEPs in LAMMPS, and an anneal on PET-MAD-S 1.6, 6 runs (100 atoms): 5,382 to 5,522 s each on 4 vCPUs (AMD EPYC).", "r²SCAN+rVV10 relaxation in VASP, 6 runs (100 atoms): 469 to 892 s each on 16 vCPUs (AMD EPYC).", "r²SCAN response to a field in VASP, with no result: 109 s on 16 vCPUs (Intel Xeon).", "r²SCAN+rVV10 elastic constants in VASP, 6 runs (100 atoms): 547 to 1,060 s each on 16 vCPUs (AMD EPYC, Intel Xeon).", "HSE06 levels in VASP, 4 runs (100 atoms): 62 to 1,413 s each on 16 vCPUs (AMD EPYC, Intel Xeon).", "r²SCAN optical spectrum in VASP, 4 runs (100 atoms): 257 to 621 s each on 16 vCPUs (AMD EPYC, Intel Xeon).", "r²SCAN response to a field in VASP, 3 runs (100 atoms): 538 to 3,689 s each on 16 vCPUs (AMD EPYC, Intel Xeon).", "r²SCAN+rVV10 force constants in VASP, 3 runs (100 atoms): 676 to 877 s each on 16 vCPUs (AMD EPYC)."]}